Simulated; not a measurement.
{"molecule": "Zr(SiMe3)(OMe)3", "what": "How trimethoxo(trimethylsilyl)zirconium ionises, takes up an electron and breaks into ions, in the gas", "formula": "C6H18O3SiZr", "ligands": {"SiMe3": "trimethylsilyl", "OMe": "methoxo"}, "about": "Each species is calculated as one molecule in vacuum, in its lowest form found. Molecules are chosen to fill series, and some have never been made.", "series": ["The ions of M(SiMe3)(OMe)3, in the gas", "The ions of Zr(OMe)3X, in the gas", "Ions by the loss of SiMe3 from M(SiMe3)(OMe)3, in the gas", "Ions by the loss of X from Zr(OMe)3X, in the gas", "Ions by the loss of OMe from M(SiMe3)(OMe)3, in the gas", "Ions by the loss of OMe from Zr(OMe)3X, in the gas"], "method": {"program": "PySCF 2.15.1, with density fitting. Our own code converges most of its orbitals, by direct minimisation, moves the atoms, and does some of its sums in a faster order.", "structures": "Relaxed in ωB97X-D3(BJ) and def2-TZVP (def2-SVP on C and H past 12 atoms), with core potentials beyond Kr, and with diffuse s and p functions for an anion. Differences of its forces gave the harmonic vibrations. Hirshfeld's charges and spins rest on spherical, spin-restricted Hartree–Fock atoms in their ground configurations, with fractional fillings.", "search": "A neutral's shapes, conformers and spins were searched with the learned potential OrbMol-v2, and then with DFT. Each ion was relaxed in its likely spins, first in def2-SVP, from the neutral's structure, from forms that the potential proposed and, with up to 8 atoms, from stretched and bent ones. It's the lowest form that any start reached, even if its bonds changed. Other isomers weren't searched for, and may lie lower.", "energies": "Differences of single points on those structures, with all electrons and scalar relativity (X2C), in x2c-TZVPPall with diffuse s, p and d functions (on H, x2c-TZVPall with a diffuse s). Each electronic state is the lowest found in ωB97X-D3(BJ), and the other methods start from it. Open shells are unrestricted, and so is a singlet where that was found to lower it. The main method is ωB97M-V, whose VV10 term is added after convergence, and B2GP-PLYP is a double hybrid. Each species has the spin that is lowest in ωB97M-V, unless all three other functionals put another lower. PBE0, and r²SCAN more so, tend to spread a hole or an extra electron too widely, which makes such ions too stable. An anion counts only if it holds its electron, in ωB97M-V and at its own structure, since the energy of one that doesn't depends on the basis.", "shared_terms": "Every method's value includes the same spin–orbit shift, from two-component X2C with Boettger's screening, in a split-valence basis, with 30% exact and 70% non-collinear Slater exchange, whose spin part is scaled where a transition metal's spin would otherwise change. In tests that scaling itself lowered a state by up to 0.14 eV (2% of an ionisation energy), and which states had it isn't recorded. The shift can also miss much of a degenerate level's lowering, which matters most in small radicals of heavy metals. Adiabatic values and thresholds are for 0 K, with the same unscaled zero-point energies. Vertical ones have none. An affinity is positive where the anion lies below the neutral.", "neutrals_whose_search_was_refined_in_PBE0-D3(BJ)_in_dft": ["Zr(SiMe3)(OMe)3", "Zr(OMe)3", "SiMe3", "OCH3"]}, "checks_against_measurements": ["On 24 measured vertical ionisation energies of transition metals' compounds (d⁰ and d¹⁰ halides and oxides, metallocenes and two carbonyls), ωB97M-V is off by a mean of 0.22 eV (2.3%), which passes the limit of 5% that was set beforehand, as do its trends. It had no case like this one, so this counts as unchecked.", "On 23 measured adiabatic ionisation energies of transition metals' compounds (small oxides, carbonyls, Cp compounds and three monofluorides), ωB97M-V is off by a mean of 0.22 eV (2.9%), which passes the limit of 5% that was set beforehand, as do its trends. It had no case like this one, so this counts as unchecked.", "On 36 measured adiabatic electron affinities of transition metals' compounds (mostly oxides and carbonyls, with only two halides), ωB97M-V is off by a mean of 0.20 eV (9.8%), which passes the limit of 12% that was set beforehand, as do its trends. It had no case like this one, so this counts as unchecked.", "On 14 measured vertical detachment energies (two thirds of them of metal halides' closed-shell anions), ωB97M-V is off by a mean of 0.13 eV (2.7%), but that is too few to judge. It gave no value for 1 more. Its mean signed error is -2.0%, and its largest is 0.22 eV. Its differences between related molecules are 17% off, and 5 of the 5 that are clearly not zero have the right sign. The other methods' mean errors are PBE0-D3(BJ) 11.1% on 14, r²SCAN-D4 15.0% on 14, B2GP-PLYP-D3(BJ) 5.4% on 14, CCSD(T) 1.2% on 14.", "On 16 measured thresholds of dissociative ionisation (of halomethanes, three hydrides and three carbonyls), ωB97M-V is off by a mean of 0.25 eV (2.1%), which passes the limit of 3% that was set beforehand, as do its trends. It had no case like this one, so this counts as unchecked.", "Vertical affinities and the other thresholds have no check of their own."], "check_of_the_search": "120 of these molecules, of up to 25 atoms, were drawn at random and calculated again from other starts, with twice the search. Of 63 main-group ones, 59 kept their ionisation energies and adiabatic affinity within 0.05 eV (about 0.5% of an ionisation energy), and in 1 a value changed by over 0.2 eV or only one search found the ion. Of 57 with a transition metal, 54 kept their ionisation energies and adiabatic affinity within 0.05 eV (about 0.5% of an ionisation energy), and in none a value changed by over 0.2 eV or only one search found the ion.", "check_in_a_second_code": "Psi4 1.11 repeated ωB97M-V's single points for 56 small molecules drawn at random, from its own first guess and with no search for the electronic state. Of 99 adiabatic ionisation energies and affinities, 88 agree within 0.02 eV (about 0.2% of an ionisation energy, or 1% of an affinity), and 9 differ by over 0.1 eV. In 8 of those Psi4's total energies are the higher, as they would be if it stopped in a higher state. The median difference is 0.3 meV. ", "doubts": ["Some of these results are doubtful; see the notes after them."], "ionisation": {"vertical_ionisation_energy": {"eV": {"ωB97M-V": 7.54, "PBE0-D3(BJ)": 7.3, "r²SCAN-D4": 7.14, "B2GP-PLYP-D3(BJ)": 7.37}, "agreement": "They agree on its sign, and span 0.40 eV (5% of ωB97M-V's).", "of_which_eV": {"spin–orbit": 0.0}}, "adiabatic_ionisation_energy": {"eV": {"ωB97M-V": 6.87, "PBE0-D3(BJ)": 6.65, "r²SCAN-D4": 6.54, "B2GP-PLYP-D3(BJ)": 6.73}, "agreement": "They agree on its sign, and span 0.33 eV (5% of ωB97M-V's).", "of_which_eV": {"zero-point": 0.02, "spin–orbit": 0.0}}, "the_ion's_relaxation_from_the_neutral's_structure_in_ωB97M-V_eV": -0.68, "the_orbital_that_is_emptied_in_ωB97M-V": {"percent_on": {"Si 3p": 42, "Zr 4d": 21, "C 2p": 10, "Zr 5s": 9, "H 1s": 8, "Si 3s": 4, "beyond the free atoms' filled and partly filled shells": 4}, "rms_radius_Å": 1.9, "without_that_electron_it_is_a": "doublet"}}, "attachment": {"adiabatic_electron_affinity": {"eV": {"ωB97M-V": -0.05, "PBE0-D3(BJ)": -0.04, "r²SCAN-D4": 0.02, "B2GP-PLYP-D3(BJ)": -0.19}, "agreement": "They leave its sign open, as one is within 0.05 eV of zero, and span 0.21 eV.", "of_which_eV": {"zero-point": 0.1, "spin–orbit": 0.0}}, "anion's_vertical_detachment_energy": {"eV": {"ωB97M-V": 0.83, "PBE0-D3(BJ)": 0.84, "r²SCAN-D4": 0.85, "B2GP-PLYP-D3(BJ)": 0.72}, "agreement": "They agree on its sign, and span 0.13 eV (16% of ωB97M-V's).", "of_which_eV": {"spin–orbit": 0.0}}, "the_extra_electron's_orbital_in_the_relaxed_anion_in_ωB97M-V": {"percent_on": {"Zr 4d": 70, "Zr 5s": 14, "O 2p": 4, "beyond the free atoms' filled and partly filled shells": 5}, "rms_radius_Å": 1.9, "without_that_electron_it_is_a": "singlet"}, "notes": ["At the neutral's structure, Zr(SiMe3)(OMe)3⁻ isn't bound in these calculations, so no vertical affinity is given.", "In ωB97M-V the anion lies above the neutral and a free electron, so it's at best metastable.", "With its dipole of 2.8 D in ωB97M-V, the neutral may hold an electron very weakly at its own structure, farther out than these bases reach."]}, "breaking": {"a_threshold_is": "The least energy that an electron has to bring, for two parts at rest in their lowest forms. An ion can appear later than that, since no barrier or rate of breaking is calculated, and attachment happens only at the molecule's resonances, which aren't calculated either. A negative threshold means that the step gives out energy. To break a bond into neutrals or an ion pair, an electron usually has to excite the molecule first, which can take several eV more than the energy given. Only the breaks that are listed were calculated, and another, such as one within a ligand or the loss of H2 or HX, may need less.", "breaks": [{"parts": [{"species": "Zr(OMe)3", "name": "trimethoxozirconium", "spins": {"Zr(OMe)3": "doublet", "Zr(OMe)3⁺": "singlet", "Zr(OMe)3⁻": "singlet"}, "in_ωB97M-V_eV": {"adiabatic ionisation energy": 5.87, "adiabatic electron affinity": 0.25}}, {"species": "SiMe3", "name": "trimethylsilyl radical", "spins": {"SiMe3": "doublet", "SiMe3⁺": "singlet", "SiMe3⁻": "singlet"}, "in_ωB97M-V_eV": {"adiabatic ionisation energy": 6.05, "adiabatic electron affinity": 0.92}}], "thresholds": [{"bond dissociation energy at 0 K": "Zr(SiMe3)(OMe)3 → Zr(OMe)3 + SiMe3", "eV": {"ωB97M-V": 2.58, "PBE0-D3(BJ)": 2.45, "r²SCAN-D4": 2.32, "B2GP-PLYP-D3(BJ)": 2.61}, "agreement": "They agree on its sign, and span 0.29 eV (11% of ωB97M-V's).", "of_which_eV": {"zero-point": -0.04, "spin–orbit": 0.0}}, {"dissociative ionisation": "e⁻ + Zr(SiMe3)(OMe)3 → Zr(OMe)3⁺ + SiMe3 + 2 e⁻", "eV": {"ωB97M-V": 8.45, "PBE0-D3(BJ)": 8.33, "r²SCAN-D4": 8.18, "B2GP-PLYP-D3(BJ)": 8.42}, "agreement": "They agree on its sign, and span 0.27 eV (3% of ωB97M-V's).", "of_which_eV": {"zero-point": 0.01, "spin–orbit": 0.0}, "dissociation_energy_of_Zr(SiMe3)(OMe)3⁺_into_these_in_ωB97M-V_eV": 1.57}, {"dissociative ionisation": "e⁻ + Zr(SiMe3)(OMe)3 → Zr(OMe)3 + SiMe3⁺ + 2 e⁻", "eV": {"ωB97M-V": 8.62, "PBE0-D3(BJ)": 8.69, "r²SCAN-D4": 8.61, "B2GP-PLYP-D3(BJ)": 8.77}, "agreement": "They agree on its sign, and span 0.16 eV (2% of ωB97M-V's).", "of_which_eV": {"zero-point": -0.06, "spin–orbit": 0.0}, "dissociation_energy_of_Zr(SiMe3)(OMe)3⁺_into_these_in_ωB97M-V_eV": 1.75}, {"dissociative attachment": "e⁻ + Zr(SiMe3)(OMe)3 → Zr(OMe)3⁻ + SiMe3", "eV": {"ωB97M-V": 2.32, "PBE0-D3(BJ)": 2.25, "r²SCAN-D4": 2.15, "B2GP-PLYP-D3(BJ)": 2.31}, "agreement": "They agree on its sign, and span 0.17 eV (7% of ωB97M-V's).", "of_which_eV": {"zero-point": -0.1, "spin–orbit": 0.0}, "dissociation_energy_of_Zr(SiMe3)(OMe)3⁻_into_these_in_ωB97M-V_eV": 2.28}, {"dissociative attachment": "e⁻ + Zr(SiMe3)(OMe)3 → Zr(OMe)3 + SiMe3⁻", "eV": {"ωB97M-V": 1.65, "PBE0-D3(BJ)": 1.74, "r²SCAN-D4": 1.63, "B2GP-PLYP-D3(BJ)": 1.83}, "agreement": "They agree on its sign, and span 0.20 eV (12% of ωB97M-V's).", "of_which_eV": {"zero-point": -0.09, "spin–orbit": 0.0}, "dissociation_energy_of_Zr(SiMe3)(OMe)3⁻_into_these_in_ωB97M-V_eV": 1.61}, {"ion pair": "e⁻ + Zr(SiMe3)(OMe)3 → Zr(OMe)3⁺ + SiMe3⁻ + e⁻", "eV": {"ωB97M-V": 7.53, "PBE0-D3(BJ)": 7.61, "r²SCAN-D4": 7.5, "B2GP-PLYP-D3(BJ)": 7.65}, "agreement": "They agree on its sign, and span 0.15 eV (2% of ωB97M-V's).", "of_which_eV": {"zero-point": -0.05, "spin–orbit": 0.0}}]}, {"parts": [{"species": "Zr(SiMe3)(OMe)2", "name": "dimethoxo(trimethylsilyl)zirconium", "spins": {"Zr(SiMe3)(OMe)2": "doublet", "Zr(SiMe3)(OMe)2⁺": "singlet", "Zr(SiMe3)(OMe)2⁻": "triplet"}, "in_ωB97M-V_eV": {"adiabatic ionisation energy, to Zr(SiMe3)(OMe)2⁺ (rearranged)": 5.3, "adiabatic electron affinity": 0.51}, "notes": ["Zr(SiMe3)(OMe)2⁺ has 1 new Zr–C contact at a bonding distance (2.37 Å).", "In the search's def2-SVP, the lowest form with the neutral's bonds is a singlet 0.5 eV higher, which may not be a minimum."]}, {"species": "OCH3", "name": "methoxy radical", "spins": {"OCH3": "doublet", "OCH3⁺": "singlet", "OCH3⁻": "singlet"}, "in_ωB97M-V_eV": {"adiabatic ionisation energy, to OCH3⁺ (rearranged)": 7.17, "adiabatic electron affinity": 1.46}, "notes": ["OCH3⁺ has 1 stretched or broken C–H bond (1.89 Å) and 1 new O–H contact at a bonding distance (0.98 Å).", "In the search's def2-SVP, the lowest form with the neutral's bonds is a triplet 3.5 eV higher, which may not be a minimum."]}], "thresholds": [{"bond dissociation energy at 0 K": "Zr(SiMe3)(OMe)3 → Zr(SiMe3)(OMe)2 + OCH3", "eV": {"ωB97M-V": 5.16, "PBE0-D3(BJ)": 5.02, "r²SCAN-D4": 4.99, "B2GP-PLYP-D3(BJ)": 5.31}, "agreement": "They agree on its sign, and span 0.32 eV (6% of ωB97M-V's).", "of_which_eV": {"zero-point": -0.14, "spin–orbit": 0.0}}, {"dissociative ionisation": "e⁻ + Zr(SiMe3)(OMe)3 → Zr(SiMe3)(OMe)2⁺ (rearranged) + OCH3 + 2 e⁻", "eV": {"ωB97M-V": 10.47, "PBE0-D3(BJ)": 10.3, "r²SCAN-D4": 10.24, "B2GP-PLYP-D3(BJ)": 10.53}, "agreement": "They agree on its sign, and span 0.29 eV (3% of ωB97M-V's).", "of_which_eV": {"zero-point": -0.11, "spin–orbit": 0.0}, "dissociation_energy_of_Zr(SiMe3)(OMe)3⁺_into_these_in_ωB97M-V_eV": 3.59}, {"dissociative ionisation": "e⁻ + Zr(SiMe3)(OMe)3 → Zr(SiMe3)(OMe)2 + OCH3⁺ (rearranged) + 2 e⁻", "eV": {"ωB97M-V": 12.34, "PBE0-D3(BJ)": 12.38, "r²SCAN-D4": 12.43, "B2GP-PLYP-D3(BJ)": 12.49}, "agreement": "They agree on its sign, and span 0.15 eV (1% of ωB97M-V's).", "of_which_eV": {"zero-point": -0.03, "spin–orbit": 0.0}, "dissociation_energy_of_Zr(SiMe3)(OMe)3⁺_into_these_in_ωB97M-V_eV": 5.46}, {"dissociative attachment": "e⁻ + Zr(SiMe3)(OMe)3 → Zr(SiMe3)(OMe)2⁻ + OCH3", "eV": {"ωB97M-V": 4.66, "PBE0-D3(BJ)": 4.47, "r²SCAN-D4": 4.41, "B2GP-PLYP-D3(BJ)": 4.9}, "agreement": "They agree on its sign, and span 0.49 eV (11% of ωB97M-V's).", "of_which_eV": {"zero-point": -0.21, "spin–orbit": 0.0}, "dissociation_energy_of_Zr(SiMe3)(OMe)3⁻_into_these_in_ωB97M-V_eV": 4.61}, {"dissociative attachment": "e⁻ + Zr(SiMe3)(OMe)3 → Zr(SiMe3)(OMe)2 + OCH3⁻", "eV": {"ωB97M-V": 3.7, "PBE0-D3(BJ)": 3.64, "r²SCAN-D4": 3.6, "B2GP-PLYP-D3(BJ)": 3.82}, "agreement": "They agree on its sign, and span 0.22 eV (6% of ωB97M-V's).", "of_which_eV": {"zero-point": -0.17, "spin–orbit": 0.0}, "dissociation_energy_of_Zr(SiMe3)(OMe)3⁻_into_these_in_ωB97M-V_eV": 3.66}, {"ion pair": "e⁻ + Zr(SiMe3)(OMe)3 → Zr(SiMe3)(OMe)2⁺ (rearranged) + OCH3⁻ + e⁻", "eV": {"ωB97M-V": 9.0, "PBE0-D3(BJ)": 8.92, "r²SCAN-D4": 8.85, "B2GP-PLYP-D3(BJ)": 9.03}, "agreement": "They agree on its sign, and span 0.18 eV (2% of ωB97M-V's).", "of_which_eV": {"zero-point": -0.14, "spin–orbit": 0.0}}]}], "notes": ["In ωB97M-V the lowest dissociative ionisation here is e⁻ + Zr(SiMe3)(OMe)3 → Zr(OMe)3⁺ + SiMe3 + 2 e⁻, at 8.45 eV. It's the lowest in the other methods too.", "In ωB97M-V the lowest dissociative attachment here is e⁻ + Zr(SiMe3)(OMe)3 → Zr(OMe)3 + SiMe3⁻, at 1.65 eV. It's the lowest in the other methods too."]}, "structures": [{"species": "Zr(SiMe3)(OMe)3", "spin": "singlet", "in_ωB97X-D3(BJ)": {"parts": [{"part": "Zr", "count": 1, "Hirshfeld_charge_e": 0.72}, {"part": "SiMe3", "count": 1, "distances_Å": {"Zr–Si": 2.722}, "Hirshfeld_charge_e": -0.14}, {"part": "OMe", "count": 3, "distances_Å": {"Zr–O": 1.923}, "Hirshfeld_charge_e": -0.19}], "angles_degrees": {"O–Zr–O": [115], "O–Zr–Si": [102, 103]}, "zero_point_energy_eV": 6.426, "atoms_Å": "Zr 0.000 0.000 0.000; C -3.729 -0.367 0.866; Si -2.093 -1.258 1.201; C -1.881 -1.335 3.080; C -2.299 -3.039 0.594; H -4.570 -0.881 1.361; H -3.947 -0.327 -0.214; H -3.702 0.670 1.239; H -2.737 -1.844 3.556; H -1.807 -0.324 3.514; H -0.966 -1.884 3.357; H -2.477 -3.072 -0.493; H -1.397 -3.637 0.802; H -3.152 -3.531 1.090; C -0.823 0.073 -3.215; O -0.512 0.008 -1.853; H -0.821 1.120 -3.567; H -1.824 -0.352 -3.400; H -0.089 -0.496 -3.811; C 0.059 2.986 1.447; O -0.005 1.720 0.859; H 0.391 3.742 0.714; H 0.767 2.989 2.294; H -0.934 3.285 1.824; C 2.635 -1.893 0.700; O 1.493 -1.131 0.436; H 3.124 -2.204 -0.240; H 3.362 -1.315 1.296; H 2.366 -2.801 1.266"}}, {"species": "Zr(SiMe3)(OMe)3⁺", "spin": "doublet", "⟨S²⟩_in_ωB97M-V": 0.75, "starts_relaxed": {"by the learned potential": 36, "by DFT": 3}, "in_ωB97X-D3(BJ)": {"parts": [{"part": "Zr", "count": 1, "Hirshfeld_charge_e": 0.86, "Hirshfeld_spin": 0.37}, {"part": "SiMe3", "count": 1, "distances_Å": {"Zr–Si": 2.903}, "Hirshfeld_charge_e": 0.49, "Hirshfeld_spin": 0.63}, {"part": "OMe", "count": 3, "distances_Å": {"Zr–O": 1.895}, "Hirshfeld_charge_e": -0.12, "Hirshfeld_spin": 0.0}], "angles_degrees": {"O–Zr–O": [116], "O–Zr–Si": [99, 101, 104]}, "zero_point_energy_eV": 6.444, "atoms_Å": "Zr 0.000 0.000 0.000; C -0.597 3.691 0.079; Si 0.001 2.599 -1.293; C -1.132 2.390 -2.743; C 1.816 2.669 -1.668; H -1.634 3.459 0.365; H -0.573 4.739 -0.271; H 0.046 3.621 0.968; H -1.149 3.335 -3.315; H -0.785 1.596 -3.421; H -2.163 2.171 -2.429; H 2.033 3.634 -2.163; H 2.126 1.866 -2.354; H 2.426 2.618 -0.754; C 1.042 -2.060 -2.362; O 0.599 -1.098 -1.423; H 1.255 -1.564 -3.322; H 0.263 -2.822 -2.516; H 1.961 -2.545 -1.998; C -3.095 -0.568 1.003; O -1.802 -0.227 0.538; H -3.097 -0.618 2.103; H -3.396 -1.544 0.593; H -3.816 0.196 0.676; C 2.157 0.429 2.465; O 1.253 0.347 1.379; H 2.954 -0.321 2.348; H 1.625 0.251 3.412; H 2.610 1.432 2.490"}}, {"species": "Zr(SiMe3)(OMe)3⁻", "spin": "doublet", "⟨S²⟩_in_ωB97M-V": 0.75, "starts_relaxed": {"by the learned potential": 36, "by DFT": 3}, "in_ωB97X-D3(BJ)": {"parts": [{"part": "Zr", "count": 1, "Hirshfeld_charge_e": 0.47, "Hirshfeld_spin": 0.78}, {"part": "SiMe3", "count": 1, "distances_Å": {"Zr–Si": 2.753}, "Hirshfeld_charge_e": -0.45, "Hirshfeld_spin": 0.11}, {"part": "OMe", "count": 2, "distances_Å": {"Zr–O": 2.0}, "Hirshfeld_charge_e": -0.33, "Hirshfeld_spin": 0.03}, {"part": "OMe", "count": 1, "distances_Å": {"Zr–O": 2.01}, "Hirshfeld_charge_e": -0.37, "Hirshfeld_spin": 0.05}], "angles_degrees": {"O–Zr–O": [105, 106, 139], "O–Zr–Si": [89, 134]}, "zero_point_energy_eV": 6.33, "atoms_Å": "Zr 0.000 0.000 0.000; C -0.465 3.962 -0.135; Si 0.191 2.487 -1.166; C -0.767 2.700 -2.822; C 1.955 3.057 -1.653; H -1.519 3.805 0.152; H -0.400 4.915 -0.692; H 0.113 4.071 0.799; H -0.647 3.718 -3.240; H -0.412 1.980 -3.580; H -1.847 2.518 -2.681; H 1.944 4.039 -2.162; H 2.431 2.326 -2.329; H 2.597 3.141 -0.760; C 1.550 -0.835 -2.794; O 1.115 -0.737 -1.488; H 1.467 0.131 -3.334; H 0.963 -1.582 -3.371; H 2.614 -1.149 -2.845; C -3.162 0.937 0.161; O -1.920 0.387 0.407; H -3.837 0.219 -0.354; H -3.099 1.841 -0.479; H -3.667 1.237 1.103; C 1.425 -0.679 2.882; O 0.745 -0.803 1.685; H 1.705 -1.673 3.292; H 0.814 -0.168 3.657; H 2.363 -0.095 2.772"}}], "notes_on_the_results": {"doubts": ["The methods disagree on the spin of Zr(SiMe3)(OMe)2⁻: the singlet is lower in B2GP-PLYP-D3(BJ), by up to 0.03 eV. The relaxed Zr(SiMe3)(OMe)2⁻ is taken as the triplet in every method."]}, "run_times": ["ωB97X-D3(BJ) relaxations of a neutral species, with its vibrations, and its single points in four functionals and with spin–orbit coupling, and its ions at that structure, its Hartree–Fock orbitals and its dipole in small fields, in PySCF, 2 runs (24 to 29 atoms): 1,575 to 1,788 s each on 16 vCPUs (AMD EPYC, Intel Xeon).", "search over the ions' shapes, conformers and spins, with the learned potential OrbMol-v2, 5 runs (5 to 29 atoms): 34 to 180 s each on 4 vCPUs (AMD EPYC).", "ωB97X-D3(BJ) relaxations of a cation, with its vibrations, and its single points in four functionals and with spin–orbit coupling, in PySCF, 2 runs (24 to 29 atoms): 927 to 1,826 s each on 16 vCPUs (AMD EPYC).", "ωB97X-D3(BJ) relaxations of an anion, with its vibrations, and its single points in four functionals and with spin–orbit coupling, in PySCF, 2 runs (24 to 29 atoms): 2,126 to 3,135 s each on 16 vCPUs (AMD EPYC).", "ωB97X-D3(BJ) relaxations of a neutral species, with its vibrations, and its single points in four functionals and with spin–orbit coupling, and its ions at that structure, its Hartree–Fock orbitals and its dipole in small fields, in PySCF (16 atoms): 921 s on 8 vCPUs (AMD EPYC).", "ωB97X-D3(BJ) relaxations of a cation, with its vibrations, and its single points in four functionals and with spin–orbit coupling, in PySCF (16 atoms): 540 s on 8 vCPUs (AMD EPYC).", "ωB97X-D3(BJ) relaxations of an anion, with its vibrations, and its single points in four functionals and with spin–orbit coupling, in PySCF (16 atoms): 777 s on 8 vCPUs (Intel Xeon).", "ωB97X-D3(BJ) relaxations of a neutral species, with its vibrations, and its single points in four functionals and with spin–orbit coupling, and its ions at that structure, its Hartree–Fock orbitals and its dipole in small fields, in PySCF, 2 runs (5 to 13 atoms): 64 to 498 s each on 4 vCPUs (AMD EPYC).", "ωB97X-D3(BJ) relaxations of a cation, with its vibrations, and its single points in four functionals and with spin–orbit coupling, in PySCF, 2 runs (5 to 13 atoms): 71 to 216 s each on 4 vCPUs (AMD EPYC).", "ωB97X-D3(BJ) relaxations of an anion, with its vibrations, and its single points in four functionals and with spin–orbit coupling, in PySCF, 2 runs (5 to 13 atoms): 70 to 260 s each on 4 vCPUs (AMD EPYC).", "search over shapes, conformers and spins, with the learned potential OrbMol-v2 (24 atoms): 64 s on 4 vCPUs (AMD EPYC)."]}